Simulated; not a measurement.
{"material": "amorphous Zr₆₈Al₃₂ oxide", "nominal_atomic_percent": {"Al": 11.27, "O": 64.79, "Zr": 23.94}, "how_its_cells_were_made": "The learned potential PET-MAD-S 1.6 cooled 6 melts of about 100 atoms (starting temperature 3600 to 4000 K) at 79 to 88 K/ps, with its pressure corrected to DFT's, to 45% of their starting temperature, and then to 300 K in a few ps. VASP, in r²SCAN+rVV10 without spin, then relaxed each glass's atoms and volume at 0 K. Springs kept the hot anions from pairing. So fast a quench leaves more disorder than a real glass has, and the composition may really crystallise or unmix.", "cell": "Number 5 of 6. One cell's values scatter about the glass's.", "atoms_in_the_cell": {"Al": 10, "O": 63, "Zr": 24}, "structure": {"method": "A learned potential's quench, last relaxed in r²SCAN+rVV10 by our DFT code.", "cubic_cell_side_angstrom": 10.428, "positions_angstrom": {"Al": [[6.76, 5.56, 10.15], [6.83, 2.6, 0.76], [3.71, 0.76, 7.17], [4.24, 5.92, 0.67], [5.67, 8.76, 0.44], [7.33, 9.17, 3.34], [5.85, 9.57, 6.81], [3.08, 6.32, 3.46], [4.94, 0.41, 9.69], [6.52, 6.69, 2.72]], "O": [[7.59, 0.51, 2.91], [0.32, 1.78, 1.19], [8.33, 4.94, 6.46], [5.01, 0.43, 5.86], [6.6, 10.02, 10.03], [10.08, 3.84, 4.64], [10.36, 1.47, 9.13], [5.2, 7.3, 9.95], [1.05, 4.07, 6.78], [1.58, 9.78, 1.38], [2.98, 5.16, 5.1], [8.22, 7.65, 6.6], [5.33, 5.07, 6.52], [7.42, 2.56, 5.77], [9.83, 4.61, 8.7], [7.06, 5.06, 3.88], [5.06, 4.82, 9.69], [2.33, 10.05, 6.7], [4.86, 3.01, 4.62], [4.87, 6.16, 3.64], [10.38, 0.24, 3.68], [0.31, 7.04, 9.61], [2.69, 1.94, 6.18], [1.83, 9.28, 9.29], [3.16, 1.34, 8.93], [4.93, 2.59, 7.6], [8.01, 6.94, 9.9], [4.75, 10.04, 8.14], [4.19, 9.8, 0.55], [2.84, 6.17, 9.97], [0.64, 7.38, 1.77], [2.88, 1.85, 0.9], [8.25, 2.51, 8.3], [10.01, 1.2, 6.15], [7.38, 10.27, 7.5], [6.52, 2.84, 2.45], [4.99, 0.45, 3.11], [7.04, 7.6, 4.16], [9.75, 9.38, 8.03], [7.19, 9.88, 5.05], [2.73, 7.08, 7.64], [1.96, 7.28, 4.41], [8.27, 1.62, 0.45], [10.02, 4.11, 1.63], [7.64, 4.04, 0.1], [5.43, 2.05, 10.26], [5.56, 7.75, 6.81], [6.95, 5.54, 8.31], [2.17, 1.97, 3.41], [0.26, 8.97, 5.58], [3.76, 4.2, 1.44], [3.22, 4.5, 8.09], [2.36, 9.77, 3.91], [3.38, 7.11, 1.8], [1.54, 3.74, 10.09], [1.8, 5.03, 3.03], [5.91, 5.68, 1.38], [9.38, 9.66, 0.28], [0.34, 6.55, 7.01], [6.43, 8.37, 1.95], [9.05, 8.82, 2.69], [8.24, 6.37, 2.0], [9.92, 6.47, 4.12]], "Zr": [[3.22, 0.37, 2.39], [9.63, 3.18, 10.19], [6.82, 6.4, 5.72], [9.35, 0.45, 1.98], [5.22, 4.19, 3.08], [1.52, 0.7, 10.11], [1.66, 3.37, 1.95], [0.63, 8.53, 3.56], [6.21, 1.34, 4.42], [2.01, 7.9, 0.4], [8.9, 9.73, 6.18], [1.43, 0.73, 5.09], [9.26, 7.66, 0.86], [9.59, 3.15, 6.58], [6.68, 3.53, 7.39], [4.55, 6.38, 8.13], [0.95, 5.5, 5.18], [9.02, 4.95, 3.22], [3.71, 3.22, 9.77], [8.89, 6.43, 8.07], [1.4, 5.37, 8.59], [3.6, 3.69, 6.21], [1.27, 8.53, 7.45], [8.45, 0.3, 9.14]]}}, "density": {"method": "The volume that VASP's r²SCAN+rVV10 gave after the learned potential's quench.", "known_error": "It was 4% from the measured density (root mean square) in 45 oxide glasses and dense films.", "g_per_cm3": 5.08}, "thermal_conductivity": {"method": "Calculated by the harmonic theory of Allen and Feldman, in r²SCAN+rVV10 without spin, by our plane-wave PAW DFT code. That relaxed the cell's atoms again at its volume, to 0.003 eV/Å, and found its force constants by perturbation theory, at 500 eV and Γ. They were interpolated to 4×4×4 wavevectors, with the long-ranged forces of the Born charges. A mode's diffusivity sums its couplings to the others by the heat flux, and we gave that sum's delta function a Gaussian's standard deviation of 1.3 meV, which is four spacings of the lower half of the modes. The modes have Bose–Einstein statistics, and the structure is frozen at every temperature. Anharmonicity, the long free paths of sound waves, any electrons' heat and a film's interfaces are left out.", "known_error": "It usually reads low, and it failed its check on films. For about 55 bulk oxide glasses at room temperature, it gave a median 0.8 of the measured value, and 0.65 to 1.1 for eight in ten. About a quarter of those were measured as diffusivities, which we multiplied by our own heat capacities. For 19 oxide and nitride films the median was 0.8 too, but that range was 0.5 to 1.6, and it predicted the changes between one laboratory's films no better than assuming none. In–Zn and In–Ga–Zn oxides read 0.45 to 0.75, and no oxide of Hf or Zr could be checked. Other temperatures are nearly unchecked, and the cold values can be much lower still, as Si₃N₄'s was at 100 K.", "at_300_k_w_per_m_k": 1.13, "along_x_y_and_z_at_300_k_w_per_m_k": [1.14, 1.1, 1.14], "by_temperature_w_per_m_k": {"100 K": 0.501, "150 K": 0.737, "200 K": 0.913, "250 K": 1.04, "300 K": 1.13, "400 K": 1.24, "500 K": 1.3, "600 K": 1.34}}, "dielectric_response": {"method": "Perturbation theory in r²SCAN+rVV10 by our DFT code, on a shifted 2×2×2 mesh, with the ions' part from the harmonic modes at Γ. One soft mode can dominate that part in a cell.", "known_error": "These weren't themselves checked against measurements. In 356 oxide cells both constants were a median 2% above those of a method in VASP, whose static constant erred by about 25% against measured oxides. That one was 1.6 to 1.8 times too high for five of nine films with much La or Zr, and only 0.4 to 0.6 of the four highest measured constants, those of Nb₂O₅, SrTa₂O₆, LaLuO₃ and a bismuth borate.", "electronic_dielectric_constant": 4.34, "static_dielectric_constant": 21.9, "mean_born_charges_e": {"Al": 3.12, "O": -2.41, "Zr": 5.02}}, "run_times": ["r²SCAN+rVV10 relaxation, perturbation theory with a field and Allen–Feldman sums in our DFT code (97 atoms): 456 s on 16 vCPUs (AMD EPYC)."]}